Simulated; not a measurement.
{"formula": "MnOF2", "space_group": "P2_1/c", "property": "infrared spectrum", "method": {"name": "PBEsol+U (U = 3.9 eV on Mn), from the harmonic vibrations at Γ and the Born charges", "program": "dft", "known_error": "In our tests of r²SCAN on 200 measured infrared and Raman lines of 41 crystals, half of the frequencies were within 1.6% and nine in ten within 7%, soft ones worst, but no intensity was compared with a measurement; none of those tests was on a magnet or was in PBEsol+U."}, "notes": ["By symmetry, the optical modes are 12Ag + 12Bg, seen in Raman spectra alone; and 11Au + 10Bu, seen in infrared spectra alone.", "Only a few kinds of bond are examined in naming a mode's motion, so it may also stretch others.", "The lines are at their harmonic, transverse frequencies. Stability away from Γ wasn't calculated. Intensities are areas, averaged over directions and for a mole of the formula as it's written. A relative one has the largest as 100, and is null where symmetry forbids the line. Brackets give the direction of the field that is absorbed. Only the main shares of the kinetic energy are given.", "The remaining notes are on the crystal's structure and ground state.", "A non-collinear magnetic order, of which none was calculated, may be lower.", "In our tests on five chlorides and bromides, the gap in r²SCAN with a U was up to 1.5 eV too narrow. We have tested no fluoride, whose gap may be several eV too narrow.", "r²SCAN+U can choose the wrong magnetic order, or give one to a crystal that really has none."], "caution": "Some of these results are doubtful; see the notes after them.", "values": {"infrared_active_lines": 21, "strongest_line_cm-1": null}, "structure": {"cell": {"a": 7.687, "b": 4.801, "c": 5.83, "beta": 102.13}, "sites": [["Mn", "4e", 0.1781, 0.0148, 0.3881], ["O", "4e", 0.4457, 0.5958, 1.0032], ["F", "4e", 0.0842, 0.6603, 0.1784], ["F", "4e", 0.2461, 0.1527, 0.0972]], "relaxed_in": "r²SCAN+U (U = 1.7 eV on Mn)", "starting_structure": "a calculated one from the Alexandria database"}, "ground_state": {"method": "r²SCAN+U", "program": "dft", "energy_above_hull_meV_per_atom": 124, "magnetic_order": "ferromagnetic"}, "notes_on_the_results": {"notes": ["In r²SCAN+U the gap is under 0.3 eV, so the crystal was relaxed again in PBEsol+U, with a U of 3.9 eV on Mn. These results are for that crystal, and the structure that is given is the one from which it began. The new cell is 2.7% larger, and its gap on the k-mesh is 0.10 eV. In PBEsol+U the least direct gap is only 0.11 eV, under our limit of 0.3 eV, below which the response to a field may not be converged. So the spectrum's numbers are only as calculated, and none but the number of lines counts as a value.", "The second strongest line, at 418 cm⁻¹, is 80% as strong as the strongest, so a small error could make them change places.", "The Born charges, as means over directions and each element's atoms, are 2.57 for Mn, 0.28 for O and −1.42 for F. A line's dipole needn't follow from the mean Born charges, since their principal values run from −0.07 to 0.92 for O and from −3.00 to −0.52 for F.", "The remaining notes are on the crystal's structure and ground state.", "The crystal holds O₂ or O₃ units that are hardly reduced. They gain from oxygen's fitted energy without having reacted, so it looks more stable than it is."]}, "run_times": {"this_property": ["PBEsol+U single point, 4 runs (16 atoms, spin-polarised): from 11 s to 21 s (both of those: 48 k-points) on 4 vCPUs (Intel Xeon), summing to 61 s.", "PBEsol+U single point, 2 runs (16 atoms, spin-polarised): 18 s (200 k-points) and 21 s (192 k-points) on 16 vCPUs (Intel Xeon).", "PBEsol+U search for the lowest filling of the orbitals, 2 runs (16 atoms, 12 k-points, spin-polarised, light settings): 14 to 20 s each on 4 vCPUs (Intel Xeon).", "PBEsol+U relaxation (16 atoms, 200 k-points, spin-polarised, 7 steps): 37 s on 16 vCPUs (Intel Xeon).", "PBEsol+U single point with band energies, 2 runs (16 atoms, 200 k-points, spin-polarised): 16 s (bands at 23 k-points) and 43 s (bands at 190 k-points) on 16 vCPUs (Intel Xeon).", "PBEsol+U DFPT Γ-point phonons, permittivity and Born charges with their ground state (16 atoms, 200 k-points, further k-points of its own for the field's response, spin-polarised): 14 min on 16 vCPUs (Intel Xeon).", "Together these used 4.4 vCPU-hours."]}}